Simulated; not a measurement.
{"property": "adsorption energy", "adsorbate": "EtSH", "adsorbate_name": "ethanethiol", "adsorbate_formula": "C2H6S", "surface": "W(110), with half a layer of O in threefold hollows (2×1)", "series": ["Adsorption of H2S and the thiols, RSH, on W(110), with half a layer of O in threefold hollows (2×1), changing the group R", "Adsorption of ethyl compounds, EtX, on W(110), with half a layer of O in threefold hollows (2×1), changing the head group X", "Adsorption of EtSH on metals with adsorbed O, changing the metal, with its usual cover of O"], "definition": "The energy of the slab with one adsorbate, less those of the relaxed clean slab and the free adsorbate, so that a negative one means binding. It has no zero-point, thermal or spin–orbit term.", "method": "Plane-wave PAW DFT, with a dipole correction and Gaussian smearing of 0.2 eV, extrapolated to none. r²SCAN+rVV10 relaxed the slabs at a cutoff of 570 eV with a Γ-centred 3×3 mesh. rev-vdW-DF2 and vdW-DF2 each relaxed the lowest structure and its references again, with no search of its own (so a looser form may be lower in it) and with the slab scaled to its own lattice, at 510 eV (570 for vdW-DF2). The free adsorbate is in a box, at Γ with 0.01 eV of smearing, relaxed from a conformer that the learned potential OrbMol chose. The DFT code's cutoffs are the middle of a smooth edge, and its single points have its search for lower electronic states. The slab's runs have no spin.", "slab": "The slab was cut from the bulk crystal, with 4 atomic layers. The lowest 2 are held at the bulk's places. Its cell has 64 W and 8 O, and one adsorbate on one side, which is 0.88 per nm².", "search": "The learned potential PET-MAD with D3 and another learned potential proposed poses from 240 starts and 48 further moves. DFT took a few steps in 12 trials, and went on to relax 7. The search was for the whole molecule, and didn't look for its reactions, whose products may lie much lower. Starts were put in contact, so a barrier may lie between the gas and a structure here.", "known_errors": "This sort of face wasn't checked against measurements. On others r²SCAN+rVV10 mostly bound small adsorbates too strongly, with mean errors of 23% for atoms, radicals and CO on bare metals, 31% for other molecules there and 41% on bare conducting compounds. Against the RPA on its own structures, on Cu, Ru, Mo and TiN, r²SCAN+rVV10 bound molecules more strongly by 0.42 eV on average (44%, in 38 cases), and atoms and radicals by 0.45 eV (12%, in 17). rev-vdW-DF2 did so by 21% and 13%. In 70 random cases, two searches that were at least as thorough as this one differed by over 0.05 eV in five (by up to 1.2 eV, or about 50%), and in a sixth only one of them found a minimum with the molecule whole. So a lower structure is missed in a few per cent or more. In 25 cases, 1.3 to 2 times the area moved the energy by 0.02 eV on average (1%), and 0.19 at most. On ten metallic faces two more held layers moved CO's and O's energies by 0.06 eV on average (2%), and by 0.13 at most.", "adsorption_energy_eV": {"r²SCAN+rVV10": -1.26, "rev-vdW-DF2": -1.1, "vdW-DF2": -0.64}, "agreement": "The 3 functionals agree on the sign. They span 0.62 eV, or 49% of r²SCAN+rVV10's value.", "lower_product_from_another_start": {"about": "So in r²SCAN+rVV10 the whole adsorbate is at best metastable. The barrier to this wasn't calculated and may be high, and other products may lie lower.", "binding": "It is split into C2H5S (bonded to the surface's W) and H (bonded to the surface's W). Within the adsorbate 1 S–H bond opened.", "energy_from_the_same_zero_eV": {"r²SCAN+rVV10": -2.6, "rev-vdW-DF2": -2.34, "vdW-DF2": -1.56}}, "log10_of_the_desorption_rate_per_s": {"about": "Only an estimate, which takes the binding energy for the barrier. Its prefactor of 1e16 per second is assumed, and could be off by two or three powers of ten. Each 0.1 eV of error in the energy is about another, and r²SCAN+rVV10 mostly binds too strongly, so the true rate is probably higher, and may lie outside the range. A reaction may come first.", "150 °C": {"r²SCAN+rVV10": 1, "range_over_the_functionals": [1, 8]}, "300 °C": {"r²SCAN+rVV10": 5, "range_over_the_functionals": [5, 10]}}, "in_r²SCAN+rVV10": {"geometry": {"about": "A bond here is a distance within 0.4 Å of the sum of two covalent radii, or 0.3 Å with H.", "binding": "Its S is bonded to 2 W of the surface.", "bonds_to_the_surface": {"adsorbate S (which had bonds to 1 C and 1 H) to surface W (which had 1 O among its neighbours)": {"ang": [2.43], "bond_index_ICOBI": [0.44]}, "adsorbate S (which had bonds to 1 C and 1 H) to surface W (which had 2 O among its neighbours)": {"ang": [2.5], "bond_index_ICOBI": [0.37]}}, "height_of_its_lowest_S_over_the_outermost_O_ang": 0.96, "its_most_changed_bonds_free_and_adsorbed_ang": {"S–C": [[1.822, 1.837]], "S–H": [[1.343, 1.355]]}, "angles_free_and_adsorbed_deg": {"at its bonded S": [[96.6], [99.5]]}, "largest_move_in_the_slab_but_for_H_ang": {"O": 0.14}, "shortest_distance_to_its_periodic_images_ang": 7.73}, "parts_of_the_energy_eV": {"straining_the_slab": 0.21, "straining_the_adsorbate": 0.04, "joining_the_two_in_those_shapes": -1.51}, "rVV10's_term_within_the_whole_eV": -0.42, "bader_charges_e": {"net_on_the_adsorbate's_atoms": 0.02, "at_its_closest_bonds_before_and_after": {"surface W (which had 1 O among its neighbours)": [0.39, 0.52], "adsorbate S (which had bonds to 1 C and 1 H)": [0.0, -0.16], "surface W (which had 2 O among its neighbours)": [0.64, 0.75]}}, "dipole_of_the_free_adsorbate_debye": 1.72, "work_function_clean_and_covered_eV": [5.13, 4.0], "d_band_centre_of_the_clean_site_from_the_fermi_level_eV": {"W": -0.18}, "structure": {"about": "In Å, from the slab's nearest atom, with z along the outward normal.", "cell_ang": [[10.951, 0.0, 0.0], [-3.65, 10.325, 0.0], [0.0, 0.0, 29.0]], "adsorbate": ["C 0.22 -1.18 4.05", "C -1.17 -1.10 3.45", "S -1.23 0.12 2.09", "H 0.23 -1.93 4.85", "H 0.95 -1.48 3.29", "H 0.54 -0.23 4.47", "H -1.49 -2.03 2.99", "H -1.93 -0.79 4.17", "H -1.22 1.27 2.81"], "nearest_atoms_of_the_slab": ["W 0.00 0.00 0.00", "W -2.66 -0.07 0.04", "O -3.20 -1.82 1.13", "O 2.34 -1.75 1.13", "O 1.54 0.87 1.15", "O -2.24 -4.33 1.11", "W -1.76 -2.68 -0.04", "O -4.13 0.86 1.13", "W -0.93 2.63 -0.11", "O 0.52 3.41 1.12", "W 0.89 -2.56 -0.07", "W -3.57 2.50 -0.03"]}}, "as_the_other_functionals_relaxed_it": {"rev-vdW-DF2": {"lattice_longer_by_percent": 0.3, "bond_from_its_S_to_W_ang": 2.44}, "vdW-DF2": {"lattice_longer_by_percent": 2.7, "binding": "Its S is bonded to 1 W of the surface.", "bond_from_its_S_to_W_ang": 2.75}}, "orbital_levels_from_the_vacuum_eV": {"about": "An empty level within 1.2 eV of the vacuum is left out.", "r²SCAN+rVV10": {"free_adsorbate": {"highest_filled": -5.78}}}, "runs_below": "They are those on the slab with its adsorbate, and any that ran out of memory. The references' had like inputs, and are left out with their warnings. The first steps were stopped after six on purpose, which the DFT code can call a failure.", "run_times": ["relaxations with a learned potential, and not DFT (81 atoms): 25 s on one shared H100.", "search for poses with the learned potential PET-MAD-S 1.6.0 and D3 (81 atoms): 1,053 s on 16 vCPUs (AMD EPYC).", "r²SCAN+rVV10 first steps from several poses in the DFT code, 4 runs (81 atoms): 1,052 to 2,415 s each on 8 vCPUs (AMD EPYC, Intel Xeon).", "r²SCAN+rVV10 relaxation, 7 runs (81 atoms): 150 to 1,856 s each on 8 vCPUs (AMD EPYC).", "r²SCAN+rVV10 single point, 4 runs (81 atoms): 262 to 444 s each on 16 vCPUs (AMD EPYC).", "run in the DFT code that needed more memory, 3 runs: 143 to 581 s each on 8 vCPUs (AMD EPYC, Intel Xeon).", "rev-vdW-DF2 relaxation, 2 runs (81 atoms): 402 to 664 s each on 8 vCPUs (AMD EPYC).", "rev-vdW-DF2 single point, 2 runs (81 atoms): 85 to 89 s each on 16 vCPUs (AMD EPYC).", "vdW-DF2 relaxation, 2 runs (81 atoms): 799 to 1,239 s each on 16 vCPUs (AMD EPYC).", "vdW-DF2 single point, 2 runs (81 atoms): 106 to 108 s each on 16 vCPUs (AMD EPYC)."]}